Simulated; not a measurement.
{"formula": "Sc3Mn3Ge2Si", "space_group": "P-62m", "property": "magnetic moments under pressure", "method": {"name": "r²SCAN, from cells of slightly less and more volume with the shape and atoms relaxed, at 0 K", "program": "dft", "known_error": "In our tests of r²SCAN on three strongly magnetic metals, the net moment's fall with pressure was within 12% of the measured one in two of them, but three times too small in YFe₂, and in 29 crystals whose d ln m/d ln V was 1 or more, another meta-GGA found no magnetic order in half, and typically differed by a factor of two in the rest."}, "notes": ["r²SCAN can give V, Cr or Mn moments that are too large, or that the real metal lacks, and may then make it far too soft. In one test, on ten metals in which a third or more of the atoms were of those elements and had at least 1 μB, three bulk moduli were 24 to 43% below the measured ones, and the rest within 18%.", "The remaining notes are on the crystal's structure and ground state.", "A non-collinear magnetic order, of which none was calculated, may be lower.", "r²SCAN can give a metal moments that are too large, or that the real one lacks, and can choose the wrong order.", "r²SCAN's large moments on Mn made several metals' volumes over 5% too large in our tests."], "caution": "The crystal's structure or ground state is in some doubt; see the notes after the results.", "values": {"log_moment_slope_with_log_volume": 0.82, "hydrostatic_bulk_modulus_GPa": 94.6}, "structure": {"cell": {"a": 6.671, "c": 3.944}, "sites": [["Sc", "3f", 0.418, 0, 0], ["Mn", "3g", 0.7644, 0, 0.5], ["Ge", "2d", "1/3", "2/3", 0.5], ["Si", "1a", 0, 0, 0]], "relaxed_in": "r²SCAN", "starting_structure": "a guess, made by putting other elements into another crystal's structure, and relaxing or resizing it with learned potentials"}, "ground_state": {"method": "r²SCAN", "program": "dft", "energy_above_hull_meV_per_atom": 0, "magnetic_order": "antiferromagnetic"}, "notes_on_the_results": {"notes": ["With 2% less and more volume (steps of 0.02 in ln V), and the shape and atoms relaxed, in the same magnetic order, the pressure changes by +1.97 and −1.81 GPa, which is a bulk modulus of 94.6 GPa. Each 1% of volume changes a by 0.36% and c by 0.28%.", "The integral of the spin density's size, which is 1.37 μB per atom, changes by −1.66% when squeezed and by +1.60% when stretched, so d ln m/d ln V is 0.82.", "The remaining notes are on the crystal's structure and ground state.", "In its magnetic order, a distortion strains the crystal by up to 0.4% and shifts atoms by up to 0.03 Å, which is averaged out in the structure that is given."]}, "run_times": {"this_property": ["r²SCAN relaxation in a fixed cell, 7 runs (18 atoms, 324 k-points, spin-polarised): from 62 s to 5.9 min (both of those: 3 steps) on 16 vCPUs, summing to 16 min."]}}